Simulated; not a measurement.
{"formula": "Ag8Sb5As3S16", "space_group": "P1", "property": "effective masses", "method": {"name": "r²SCAN without spin–orbit coupling or phonons, as the bare bands' conductivity masses, averaged over each edge's carriers at 300 K", "program": "The DFT code and BoltzTraP2 26.3.1", "known_error": "In our tests against HSE06 with spin–orbit coupling, r²SCAN's mean masses were 8% off for the electrons of 12 semiconductors and 13% off for the holes of nine, which were mostly too light."}, "notes": ["A carrier's mass is the harmonic mean over directions.", "The distance to the next band is the least at one k-point, among the states within 0.1 eV of the edge.", "Spin–orbit coupling on its heavy atoms can change the masses markedly.", "Coordinates of k are in the reciprocal axes of the conventional cell.", "The remaining notes are on the crystal's structure and ground state.", "r²SCAN puts Cu's and Ag's filled d levels too high, so such a compound's gap is typically 0.6 to 1.1 eV too narrow, and can close."], "structure": {"cell": {"a": 5.925, "b": 8.681, "c": 13.781, "alpha": 96.22, "beta": 90.15, "gamma": 89.97}, "sites": [["Ag", "1a", 0, 0, 0], ["Ag", "1a", -0.0027, 0.5038, 0.4989], ["Ag", "1a", 0.0172, 0.0853, 0.6337], ["Ag", "1a", 0.4781, 0.0478, 0.7826], ["Ag", "1a", 0.4936, 0.1515, 0.4161], ["Ag", "1a", 0.4974, 0.6488, 0.9172], ["Ag", "1a", 0.5156, 0.5546, 0.2809], ["Ag", "1a", 0.9772, 0.5914, 0.1328], ["Sb", "1a", 0.0293, 0.8597, 0.349], ["Sb", "1a", 0.4705, 0.2886, 0.067], ["Sb", "1a", 0.52, 0.4036, 0.6672], ["Sb", "1a", 0.533, 0.789, 0.5579], ["Sb", "1a", 0.9651, 0.353, 0.8495], ["As", "1a", 0.009, 0.2482, 0.2551], ["As", "1a", 0.4857, 0.8982, 0.1586], ["As", "1a", 0.9848, 0.7446, 0.7561], ["S", "1a", 0.0523, 0.1457, 0.4016], ["S", "1a", 0.0843, 0.4948, 0.3134], ["S", "1a", 0.1078, 0.3803, 0.6563], ["S", "1a", 0.118, 0.8229, 0.5335], ["S", "1a", 0.3683, 0.7568, 0.7598], ["S", "1a", 0.3762, 0.3156, 0.8785], ["S", "1a", 0.4082, 0.6517, 0.0997], ["S", "1a", 0.4409, 0.003, 0.0134], ["S", "1a", 0.5532, 0.5035, 0.505], ["S", "1a", 0.5856, 0.1355, 0.5982], ["S", "1a", 0.6163, 0.824, 0.3759], ["S", "1a", 0.6241, 0.2621, 0.259], ["S", "1a", 0.8693, 0.883, 0.1542], ["S", "1a", 0.8796, 0.3242, 0.0372], ["S", "1a", 0.9096, 0.9909, 0.8161], ["S", "1a", 0.9386, 0.6391, 0.9012]], "relaxed_in": "r²SCAN", "starting_structure": "a calculated one from the Materials Project"}, "values": {"electron_mass_mₑ": 0.71, "electron_masses_by_direction_mₑ": {"along a": 0.31, "at 17° from the normal to the ac plane": 1.4, "at 17° from c": 4.1}, "electron_density_of_states_mass_mₑ": 2.1, "effective_density_of_conduction_states_at_300_K_per_cm3": 7.7e+19, "conduction_bottom_at": "near k = (0.41, −0.1, 0.3)", "distance_to_the_next_conduction_band_eV": 0.02, "hole_mass_mₑ": 1.1, "hole_masses_by_direction_mₑ": {"at 9° from the normal to the bc plane": 0.55, "at 3° from c": 1.6, "at 9° from the normal to the ac plane": 3.8}, "hole_density_of_states_mass_mₑ": 1.6, "effective_density_of_valence_states_at_300_K_per_cm3": 5.3e+19, "valence_top_at": "zone-boundary point k = (0.5, 0, 0)", "distance_to_the_next_valence_band_eV": 0.0}, "ground_state": {"method": "r²SCAN", "program": "dft", "energy_above_hull_meV_per_atom": 11, "magnetic_order": "none"}, "run_times": {"this_property": ["r²SCAN single point with band energies, 7 runs (32 atoms, 18 k-points): from 14 s (bands at 1 k-point) to 5.8 min (bands at 320 k-points) on 16 vCPUs (AMD EPYC), summing to 23 min.", "BoltzTraP2, band interpolation and Boltzmann transport (32 atoms, 11 bands, 806 irreducible k-points): 26 s on 4 vCPUs (AMD EPYC).", "Together these used 6.2 vCPU-hours."]}}